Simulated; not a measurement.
{"formula": "Ba2PdZrO6", "space_group": "Fm-3m", "property": "lattice thermal conductivity", "of": {"temperature_K": 600}, "method": {"name": "the phonons' Boltzmann equation with three-phonon, four-phonon and isotope scattering, and wave-like tunnelling between branches, on forces from r²SCAN", "program": "The DFT code, phono3py 4.13 and FourPhonon 1.3, with our own scripts for the force constants", "known_error": "In our test of r²SCAN near 300 K on 44 crystals that are bonded in three dimensions, it lay typically 13% above single crystals' measured values and 50% above polycrystals', and one in ten was off by a factor of 2."}, "notes": ["The crystal is taken as perfectly ordered, and any mixing of its elements on one kind of site, as in a solid solution, would usually lower the conductivity, and greatly if their masses differ widely.", "The conductivity is a mean over directions, for the perfect lattice as it is at 0 K, whether or not that survives to this temperature.", "The force constants were fitted to the forces in 52 randomly displaced supercells, with Born charges found by perturbation theory with r²SCAN.", "The strongest bonds set the cubic forces' share, which says little of a loosely held atom.", "The carriers' medians are weighted by the heat that each mode carries, and that of the free path needn't be the product of the other two. These medians follow whichever modes still carry the heat, so more scattering can raise them.", "Branches are counted from the lowest at each wavevector.", "The phonons' mesh has 729 wavevectors, and a listed mode's share of the heat is that of all its equivalent wavevectors together. The modes nearest Γ also stand for the longer waves that the mesh misses, so their shares, and those of the lowest frequencies, depend on the mesh.", "Tunnelling between branches is in the conductivity, and is left out of the shares of the heat and of the medians.", "Wavevectors q are in the reciprocal axes of the conventional cell.", "The remaining notes are on the crystal's structure and ground state.", "In our tests on compounds of Rh, Ir, Pd, Pt or Au with oxygen or a halogen, the gap in r²SCAN was typically 30 to 50% narrower than HSE06's, which may itself be too wide."], "values": {"conductivity_W_per_m_K": 4.3, "isotopically_pure_conductivity_W_per_m_K": 4.3, "conductivity_in_100_nm_grains_W_per_m_K": 3.3, "frequency_below_which_heat_is_carried_in_100_nm_grains_cm-1": {"50%": 102, "90%": 318}, "percent_of_heat_by_the_lowest_three_branches_in_100_nm_grains": 51, "lattice_thermal_diffusivity_mm2_per_s": 1.5, "isochoric_heat_capacity_MJ_per_m3_K": 2.84, "heat_carriers": {"median_free_path_nm": 20, "median_speed_km_per_s": 3.2, "median_lifetime_ps": 4.9, "percent_of_heat_capacity_that_carries_half_the_heat": 0.76}, "frequency_below_which_heat_is_carried_cm-1": {"50%": 78, "90%": 266}, "percent_of_heat_by_frequency_cm-1": {"0 to 50": 32, "50 to 100": 29, "100 to 150": 6, "150 to 200": 15, "200 to 250": 7, "250 to 300": 2, "300 to 350": 4, "over 350": 5}, "percent_of_heat_by_branch": {"1": 19, "2": 18, "3": 25, "4": 2, "5": 1, "6": 2, "7 to 30": 34}, "modes_that_carry_the_most_heat": [{"branch": 3, "at": "q = (1/9, 1/9, 1/9)", "equivalent_wavevectors": 8, "frequency_cm-1": 49, "speed_km_per_s": 6.0, "lifetime_ps": 19, "percent_of_heat": 11.1}, {"branch": 1, "at": "q = (1/9, 1/9, 1/9)", "equivalent_wavevectors": 8, "frequency_cm-1": 30, "speed_km_per_s": 3.7, "lifetime_ps": 27, "percent_of_heat": 5.7}, {"branch": 2, "at": "q = (1/9, 1/9, 1/9)", "equivalent_wavevectors": 8, "frequency_cm-1": 30, "speed_km_per_s": 3.7, "lifetime_ps": 27, "percent_of_heat": 5.7}, {"branch": 3, "at": "q = (2/9, 0, 0)", "equivalent_wavevectors": 6, "frequency_cm-1": 59, "speed_km_per_s": 6.2, "lifetime_ps": 9.6, "percent_of_heat": 4.1}, {"branch": 3, "at": "q = (1/3, 1/9, 1/9)", "equivalent_wavevectors": 24, "frequency_cm-1": 91, "speed_km_per_s": 4.9, "lifetime_ps": 5.1, "percent_of_heat": 4.0}, {"branch": 3, "at": "q = (2/9, 2/9, 0)", "equivalent_wavevectors": 12, "frequency_cm-1": 78, "speed_km_per_s": 5.4, "lifetime_ps": 6.7, "percent_of_heat": 3.6}, {"branch": 1, "at": "q = (1/3, 1/9, 1/9)", "equivalent_wavevectors": 24, "frequency_cm-1": 52, "speed_km_per_s": 3.1, "lifetime_ps": 9.2, "percent_of_heat": 2.9}, {"branch": 1, "at": "q = (2/9, 0, 0)", "equivalent_wavevectors": 6, "frequency_cm-1": 32, "speed_km_per_s": 3.4, "lifetime_ps": 22, "percent_of_heat": 2.8}], "heat_capacity_weighted_anharmonic_linewidth_percent_of_frequency": 3.8, "cubic_forces_at_classical_thermal_displacements_percent_of_harmonic": 21, "four_phonon_percent_of_heat_carrying_phonons_scattering": 10, "tunnelling_percent_of_conductivity": 12}, "structure": {"cell": {"a": 8.191}, "sites": [["Ba", "8c", 0.25, 0.25, 0.25], ["Pd", "4a", 0, 0, 0], ["Zr", "4b", 0.5, 0.5, 0.5], ["O", "24e", 0.2458, 0, 0]], "relaxed_in": "r²SCAN", "starting_structure": "a calculated one from the Alexandria database"}, "ground_state": {"method": "r²SCAN", "program": "dft", "energy_above_hull_meV_per_atom": 9, "magnetic_order": "none"}, "notes_on_the_results": {"notes": ["The conductivity would be 11% higher without four-phonon scattering, and unchanged in the relaxation-time approximation.", "Our own correction for the longest sound waves, which phono3py's mesh samples poorly, gives 14% of the conductivity.", "The grains' walls are taken to scatter every phonon. The conductivity in grains includes 0.50 W/(m K) of tunnelling, which was calculated again with the walls' scattering added to the modes' widths.", "Tunnelling isn't calculated again for the mean values without four-phonon scattering and with one isotope of each element, but is held at 0.50 W/(m K).", "By the fitted force constants, the lowest optical mode at Γ is 121 cm⁻¹, with 100% of its kinetic energy on Ba; and the lowest mode of the waves that double the cell, at L, is 91 cm⁻¹, moving the atoms mostly across the wavevector, with 86% of its kinetic energy on Ba and 12% on Zr. A mode can be low because its atoms are heavy, so these shares needn't show which atom is held most loosely.", "A separate calculation of its harmonic spectrum, by frozen waves, found no imaginary mode at its own wavevectors."]}, "run_times": {"this_property": ["Drawing of randomly displaced supercells: 1 s on 4 vCPUs (AMD EPYC).", "r²SCAN single point, 30 runs: from 5 s (50 atoms, 2×2×2 k-mesh) to 14 s (50 atoms, 12 k-points) on 16 vCPUs (AMD EPYC), summing to 4.9 min.", "r²SCAN single point, 26 runs: from 14 s (30 atoms, 12 k-points) to 25 s (40 atoms, 12 k-points) on 4 vCPUs (AMD EPYC), summing to 7.9 min.", "r²SCAN DFPT permittivity and Born charges with their ground state (10 atoms, 6×6×6 k-mesh, further k-points of its own for the field's response): 23 s on 16 vCPUs (AMD EPYC).", "phono3py and FourPhonon, phonon Boltzmann transport with three-phonon scattering and randomly sampled four-phonon processes, after a fit of force constants to given forces (10 atoms, 729 three-phonon q-points): 82 s on 16 vCPUs (AMD EPYC).", "Together these used 2.3 vCPU-hours."]}}